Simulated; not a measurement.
{"formula": "W2Mn3Si", "space_group": "R-3m", "property": "magnetic ground state among collinear orders", "method": {"name": "r²SCAN", "program": "dft", "known_error": "On metals of V to Ni other than oxides and halides in our tests, it told rightly whether a magnet has a net moment or is an antiferromagnet in 82 of 96, made strong magnets' net moments 14% too large on average, and gave moments to 13 of 22 that have no magnetic order. Its competing phases and elements may have used any of our builds. Put on one zero, their energies agreed within 0.13 meV per atom in nine of ten, but about one magnetic run in fifty ended in another state."}, "notes": ["The moments are spins alone, and a site's is that within a sphere whose radius is about 0.4 of its atom's shortest bond.", "The values with spin–orbit coupling rest on a further run, with no atom moved and the spins started along c. All the others leave it out.", "Plain r²SCAN's moments in the antiferromagnetic metals that we tested were about right where the measured ones are large, but 1 to 2 μB too high where those are about 2 μB or less. Plain r²SCAN also gives moments, small or large, to many metals that have no magnetic order."], "caution": "Some of these results are doubtful; see the notes after them.", "values": {"magnetic_order": "antiferromagnetic", "kind_of_order_is_decided_in_this_method": true, "net_moment_μB_per_formula_unit": 0.0, "site_moments_μB": {"W": [0.07, -0.07], "Mn": [1.94, -1.94]}, "with_spin_orbit": {"sizes_of_spin_moments_μB": {"Mn": 1.93}}, "without_it_on_the_same_k_points": {"sizes_of_spin_moments_μB": {"Mn": 1.93}}, "list_of_orders": [{"order": "the ground state's order (spins opposed in none of the Mn–Mn pairs at 2.37 Å and half at 4.12 Å)", "energy_meV_per_magnetic_atom": -17.0}, {"order": "parallel spins", "energy_meV_per_magnetic_atom": 0}, {"order": "spins opposed in 1/3 of the Mn–Mn pairs at 2.37 Å and half at 4.12 Å", "energy_meV_per_magnetic_atom": 26}, {"order": "spins opposed in 1/3 of the Mn–Mn pairs at 2.37 Å and 2/3 at 4.12 Å", "energy_meV_per_magnetic_atom": 36}]}, "structure": {"cell": {"a": 4.761, "c": 11.652}, "sites": [["W", "6c", 0, 0, 0.3748], ["Mn", "9d", 0.5, 0, 0.5], ["Si", "3a", 0, 0, 0]], "relaxed_in": "r²SCAN", "starting_structure": "a calculated one from the Alexandria database"}, "ground_state": {"method": "r²SCAN", "program": "dft", "energy_above_hull_meV_per_atom": 50}, "notes_on_the_results": {"notes": ["By their coarse meshes of k-points, the list's energies can be several meV off.", "Spins are parallel out to 2.38 Å, and opposed in half of the Mn–Mn pairs at 4.12 Å and in half at 4.76 Å. The spins form alternating (001) layers, 3.9 Å apart.", "This is the lowest state found from 14 collinear starts. The list's distances and energies, per Mn, are from rougher runs with fewer k-points, on the structure relaxed from parallel spins. With the two compared states relaxed and with the full k-points, this state lies 18.9 meV per Mn below parallel spins. The list leaves out further states, from +43 up."]}}